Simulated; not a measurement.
{"formula": "K3NiPd2O6", "space_group": "C2/m", "property": "band gap", "method": {"name": "HSE06, without phonons or spin–orbit coupling", "program": "dft", "known_error": "In our tests on 44 magnetic insulators of 3d metals, HSE06 missed the measured gap, mostly an edge of absorption, by 0.7 eV on average, and was usually too wide."}, "notes": ["Coordinates of k are in the reciprocal axes of the conventional cell.", "The remaining notes are on the crystal's structure and ground state.", "r²SCAN+U can choose the wrong magnetic order, or give one to a crystal that really has none."], "caution": "Some of these results are doubtful; see the notes after them.", "values": {"band_gap_eV": 0.71, "gap_type": "direct", "valence_top_at": "zone-boundary point k = (0.5, 0.5, 0)", "conduction_bottom_at": "zone-boundary point k = (0.5, 0.5, 0)", "least_direct_gap_eV": 0.71, "sizes_of_the_largest_moments_within_atomic_spheres_μB": {"Ni": 1.71, "Pd": 0.32}}, "structure": {"cell": {"a": 5.437, "b": 9.739, "c": 6.077, "beta": 107.27}, "sites": [["K", "2a", 0, 0, 0], ["K", "4g", 0, 0.3358, 0], ["Ni", "2d", 0, 0.5, 0.5], ["Pd", "4h", 0, 0.1675, 0.5], ["O", "4i", 0.2187, 0, 0.6707], ["O", "8j", 0.2328, 0.3325, 0.6749]], "relaxed_in": "r²SCAN+U (U = 2.4 eV on Ni)", "starting_structure": "a calculated one from the Alexandria database"}, "ground_state": {"method": "r²SCAN+U", "program": "dft", "energy_above_hull_meV_per_atom": 57, "band_gap_eV": 0.09, "magnetic_order": "ferromagnetic", "kind_of_order_is_decided_in_this_method": false}, "notes_on_the_results": {"notes": ["Those differ slightly, which adds to the error of any difference between the runs, and can by itself fail a check.", "Both edges belong to the majority spin.", "HSE06 can hold up moments and open a false gap in a compound of a 4d or 5d metal that is really a metal, as many ruthenates and molybdates are.", "The remaining notes are on the crystal's structure and ground state.", "The magnetic order is undecided, since the lowest states are too close to rank with confidence."]}, "run_times": {"this_property": ["HSE06 single point with band energies, 3 runs (12 atoms, 48 k-points, spin-polarised): from 49 s to 54 s (both of those: bands at 5 k-points) on 16 vCPUs (Intel Xeon), summing to 2.5 min.", "PBEsol+U single point, 5 runs (12 atoms, 3×3×3 k-mesh, spin-polarised): 8 to 17 s each on 4 vCPUs (Intel Xeon), summing to 53 s.", "PBEsol+U search for the lowest filling of the orbitals (12 atoms, 3×3×3 k-mesh, spin-polarised, light settings): 48 s on 4 vCPUs (Intel Xeon).", "PBEsol+U single point (12 atoms, 3×3×3 k-mesh, spin-polarised): 22 s on 4 vCPUs (Intel Xeon).", "Together these used 49 vCPU-minutes."]}}